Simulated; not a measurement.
{"formula": "ZnAl2Se4", "space_group": "I-4", "property": "point defect", "of": {"defect": "F on Se's site"}, "method": {"name": "r²SCAN supercell at one k-point, searched from several starting structures in PBEsol, corrected for its size, and set against HSE06's band edges", "program": "VASP 6.6.1, with our DFT code for the band edges and the permittivity, and pydefect 0.10.1 for the correction"}, "notes": ["Charges from +1 to −1 were calculated, in a supercell of 56 atoms whose images lie 11.1 Å apart. There, at one mean-value k-point, away from Γ, VASP relaxed eleven defect structures with PBEsol, and then, with r²SCAN, the best at each charge that the defect held. A relaxation stops, often at its first step in the second functional, once it is predicted to gain under 4 meV more in the first or 8 meV in the second, and that gain is counted. One that runs out of steps may have up to 50 meV left. The size correction (after Kumagai and Oba) uses a static permittivity of 8.3 to 8.4 by axis.", "The remaining notes are on the crystal's structure and ground state.", "The gap in r²SCAN is typically 20 to 30% too narrow, by our tests."], "caution": "Some of these results are doubtful; see the notes after them.", "structure": {"cell": {"a": 5.571, "c": 10.909}, "sites": [["Zn", "2a", 0, 0, 0], ["Al", "2b", 0, 0, 0.5], ["Al", "2c", 0, 0.5, 0.25], ["Se", "8g", 0.2385, 0.2511, 0.6313]], "relaxed_in": "r²SCAN", "starting_structure": "a measured one from the Crystallography Open Database"}, "values": {"host_band_gap_eV": 3.3, "stable_charges": [1, -1], "further_charges_may_be_stable": true, "transition_levels": [{"charges": "+1/-1", "above_valence_band_eV": 2.42, "below_conduction_band_eV": 0.88}], "formation_energy_with_fermi_level_at_valence_band_top_eV": {"+1": -0.4, "-1": 4.45}, "formation_energy_with_fermi_level_in_mid_gap_eV": 1.25, "growth_for_these_energies": {"favours_the_defect": "most", "chemical_potentials_from_elements_at_0_K_eV": {"F": -5.16, "Se": -1.74}, "in_equilibrium_with": ["elemental Al", "elemental Zn", "solid AlF₃ from the Materials Project"]}}, "ground_state": {"method": "r²SCAN", "program": "our DFT code", "energy_above_hull_meV_per_atom": 0, "magnetic_order": "none"}, "notes_on_the_results": {"notes": ["Aligned by the mean electrostatic potential, HSE06's valence-band top lies 0.33 eV below r²SCAN's, and its conduction-band bottom 0.10 eV above r²SCAN's, whose gap is 2.87 eV with the supercell's settings. Unless it is said below, a deep level stays put while those edges move, so its depth changes by that edge's shift.", "The level (+1/−1) takes more than one electron at once, but there the charge 0 lies 0.03 eV higher with its electron self-trapped (and its self-interaction taken out), so near that a negative U isn't shown.", "At a charge of +1, it has 2 Al at 1.87 Å, where Se had 2 Al at 2.40 Å and 1 Zn at 2.47 Å (of which 1 Zn is now 3.82 Å away), and lies 1.0 Å off the site, and one Zn atom has moved 0.7 Å away from the defect's site. At a charge of −1, it has 2 Al at 1.75 to 1.99 Å, where Se had 2 Al at 2.40 Å and 1 Zn at 2.47 Å (of which 1 Zn is now 2.98 Å away), and lies 1.2 Å off the site, and one Zn atom has moved 0.8 Å off its site.", "The following capture's numbers are only for information, and aren't settled, since one of its two states is never stable. At a charge of 0 the defect can capture a hole from the valence-band top, which frees 2.46 eV. The atoms then move, by 7.3 amu^½ Å in mass-weighted distance, and give 0.97 eV to phonons, so the emission peaks at 1.49 eV. Of that relaxation, 0.10 eV is the correction for the cell's size, mostly for the ions' polarisation beyond it. The motion and its forces are only those within the cell. By the forces that set off that motion, the phonons' mean energy is 22 meV, and so the Huang–Rhys factor is 43. That makes the band 0.35 eV wide at half its height in the cold, and 0.54 eV at 300 K. The two states' parabolas cross 0.57 eV up, which is the classical barrier to capture without light. Any error in HSE06's gap passes into these energies. This capture is at the level (+1/0), 2.46 eV above the valence-band top and 0.84 eV below the conduction-band bottom. That isn't among the levels above, since the state at a charge of 0 misses being stable by 0.03 eV where it comes nearest. In that state the electron traps itself. 44% of its orbital is on one Zn, with 29% in all on three Se nearby. The Zn's 3 bonds to Se, of 2.37 to 2.41 Å, lengthen by between 0.13 and 0.16 Å. The Zn moves 0.84 Å relative to those neighbours.", "With the Fermi level at the valence-band top, the formation energy is 2.06 eV at a charge of 0. By these runs that charge is never stable.", "F₂ is taken as no richer than at 1000 K and 1 bar, and all else is at 0 K. With the Fermi level less than 0.40 eV above the valence-band top its energy is below zero, so it would form until it had pushed the Fermi level back.", "Only the nearest neighbours are listed, so longer bonds may be left out. HSE06 often makes so wide a gap too narrow, by a few tenths of an eV or, in the widest, by over 2 eV, so levels may lie further from one edge or both than is given, and one just inside the true gap may be missed. The edges' error also passes into the formation energies of charged states, and of those with a shallow or localised carrier.", "The remaining notes are on the crystal's structure and ground state.", "Only estimates put some other structures of this formula higher, so one may still be lower. They rest partly on a stored DFT result in our DFT code's r²SCAN+rVV10, shifted by a fit to the scale of our DFT code's r²SCAN, and partly on a structure that a learned potential relaxed, and DFT didn't."], "on_the_method": {"known_error": "Twenty donors' levels were 0.15 eV from measured ones on average, but the seven deeper than 0.1 eV were 0.4 off and the worst 1.4; formation energies were 0.5 eV off for Schottky and Frenkel pairs, nearly all in halides, and a like calculation of neutral oxygen vacancies was 0.8 eV off."}}, "run_times": {"this_property": ["Our DFT code, r²SCAN single point (7 atoms, 4×4×4 k-mesh): 7 s on 4 vCPUs (Intel Xeon 6975P-C).", "Our DFT code, HSE06 single point with band energies (7 atoms, 4×4×4 k-mesh, bands at 2 k-points): 39 s on 16 vCPUs (Intel Xeon).", "Our DFT code, r²SCAN single point with band energies (7 atoms, 128 k-points, bands at 4 k-points): 8 s on 4 vCPUs (Intel Xeon 6975P-C).", "Our DFT code, r²SCAN DFPT Γ-point phonons, permittivity and Born charges with their ground state (7 atoms, 5×5×5 k-mesh, further k-points of its own for the field's response): 28 s on 16 vCPUs (AMD EPYC).", "pydefect, finite-size charge corrections, 16 runs: 2 to 3 s each on 4 vCPUs (AMD EPYC), summing to 38 s.", "Its runs, timed or not, include those on the perfect crystal, and any on an element, but not those behind its hull of competing phases."]}}